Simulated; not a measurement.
{"formula": "MgAs4", "space_group": "P4_12_12", "property": "electric field gradients and quadrupole couplings", "method": {"name": "r²SCAN", "program": "dft", "known_error": "In our tests on 74 crystals, 83 quadrupole couplings of various elements lay typically 10% from the measured ones, and within 25% four times in five, though small ones can be far off."}, "notes": ["The gradients are for atoms at rest. Vzz is the tensor's principal value of largest size. A coupling is the size of eQVzz/h, for the isotope's tabulated quadrupole moment Q (Stone, IAEA, INDC(NDS)-0833, 2021). A site's number counts its element's sites in the structure's order.", "The remaining notes are on the crystal's structure and ground state.", "The gap in r²SCAN is typically 20 to 30% too narrow, by our tests."], "structure": {"cell": {"a": 5.435, "c": 15.895}, "sites": [["Mg", "4a", 0.1974, 0.1974, 0], ["As", "8b", 0.0205, 0.9007, 0.1251], ["As", "8b", 0.0692, 0.676, 0.7975]], "relaxed_in": "r²SCAN", "starting_structure": "a measured one from the Crystallography Open Database"}, "values": {"sites": {"Mg": {"Vzz_1e21_V_per_m2": 1.89, "asymmetry": 0.13, "isotope": "25Mg", "quadrupole_coupling_size_MHz": 9.1, "highest_NQR_line_MHz": 2.72}, "As1": {"Vzz_1e21_V_per_m2": -29.2, "asymmetry": 0.46, "Vzz_axis": "at 85° to its shortest bond (to As)", "isotope": "75As", "quadrupole_coupling_size_MHz": 220, "highest_NQR_line_MHz": 114}, "As2": {"Vzz_1e21_V_per_m2": -15.7, "asymmetry": 0.13, "Vzz_axis": "at 61° to its shortest bond (to As)", "isotope": "75As", "quadrupole_coupling_size_MHz": 118, "highest_NQR_line_MHz": 59.2}}}, "ground_state": {"method": "r²SCAN", "program": "dft", "energy_above_hull_meV_per_atom": 0, "magnetic_order": "none"}, "notes_on_the_results": {"notes": ["By Löwdin's projections, As1's p orbital along the axis of Vzz holds 1.68 electrons, and the two across it 1.05 each on average; As2's p orbital along the axis of Vzz holds 1.35 electrons, and the two across it 0.98 each on average. These counts move charge from anions to cations, so they compare only between sites with like neighbours, and to about 0.03 electron. In our tests such counts followed large changes of a gradient, but not always those of about 10%."]}, "run_times": {"this_property": ["r²SCAN single point with electric field gradients (20 atoms, 100 k-points): 71 s on 4 vCPUs (AMD EPYC).", "r²SCAN single point (20 atoms, 100 k-points): 2.0 min on 4 vCPUs (AMD EPYC).", "Together these used 13 vCPU-minutes."]}}